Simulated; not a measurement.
{"formula": "Sr5Nb4O15", "space_group": "P-3c1", "property": "relaxed structure and formation energy", "method": {"name": "r²SCAN", "program": "dft", "known_error": "On oxides and halides in our tests, it missed measured formation enthalpies by 0.07 eV per atom and volumes by 1% on average. Its competing phases and elements may have used one too. Put on one zero, their energies agreed within 0.13 meV per atom in nine of ten, but about one magnetic run in fifty ended in another state."}, "notes": ["A learned potential took the relaxation's first steps, and DFT finished it. No distortion of lower symmetry was looked for, except any that an order of spins or orbitals brings, so the crystal may be unstable against one.", "The hull is built from a list of measured and predicted phases of these elements, in the same method. Most of those were relaxed by a learned potential and then loosely by DFT, which in a few left the potential's cell as it was.", "In our tests the cohesive energies of 22 transition metals missed by 0.4 eV per atom on average, and a compound carries its elements' errors in proportion.", "A label such as Sr1 counts that element's sites, in the structure's order.", "The formation energy is relative to fcc Sr (ferromagnetic in r²SCAN, unlike the real metal; the moments lower that metal by about 8 meV per Sr atom), bcc Nb and O₂ molecules.", "In a wide-gap oxide of Ti, V, Nb, Ta, Mo or W, the gap in r²SCAN is typically 0 to 15% below the measured edge of absorption, by our tests."], "values": {"formation_energy_eV_per_atom": -3.215, "energy_above_hull_meV_per_atom": 0, "cohesive_energy_eV_per_atom": 6.44, "band_gap_eV": 3.42, "gap_is_direct": false, "least_direct_gap_eV": 3.45, "density_g_per_cm3": 5.45, "volume_Å3_per_atom": 13.32, "magnetic_order": "none", "dimensions_of_bonding": 3, "is_polar": false, "nearest_neighbours_Å": {"Nb–O": 1.85, "Sr–O": 2.54}, "neighbours": {"Sr1": "12 O (3 at 2.59, 6 at 2.76 and 3 at 3.08 Å) [SrO₁₂ cuboctahedron]", "Sr2": "12 O (6 at 2.54 to 2.58 and 6 at 3.25 to 3.30 Å) [distorted SrO₁₂ anticuboctahedron]", "Sr3": "12 O (6 at 2.59, 3 at 2.99 and 3 at 3.11 Å) [distorted SrO₁₂ cuboctahedron]", "Nb1": "6 O (3 at 1.85 and 3 at 2.20 Å) [NbO₆ octahedron, uneven bonds, angles 81 to 103°]", "Nb2": "6 O (3 at 1.94 and 3 at 2.05 Å) [NbO₆ octahedron, angles 87 to 96°]", "O1": "2 Nb at 2.05 Å (166° apart) and 4 Sr (1 at 2.59, 2 at 2.99 and 1 at 3.08 Å)", "O2": "1 Nb at 1.85 Å and 3 Sr (1 at 2.54, 1 at 2.58 and 1 at 2.59 Å)", "O3": "2 Nb at 1.94 and 2.20 Å (162° apart) and 4 Sr (2 at 2.59 to 2.76 and 2 at 3.11 to 3.30 Å)"}, "shortest_distances_of_other_pairs_Å": {"Sr–Nb": 3.48, "Sr–Sr": 3.55}, "lowest_mixture_of_other_formulas": [{"formula": "Sr2Nb2O7", "space_group": "Cmc2_1", "share_of_atoms": 0.688, "formation_energy_eV_per_atom": -3.201, "structure_is_from": "the Materials Project"}, {"formula": "Sr4Nb2O9", "space_group": "P6_3/m", "share_of_atoms": 0.312, "formation_energy_eV_per_atom": -3.182, "structure_is_from": "the Materials Project"}], "energy_above_that_mixture_meV_per_atom": -20}, "measured": ["Measured at an unlisted temperature: a = 5.666 Å and c = 22.968 Å (Teneze et al., Zeitschrift für Kristallographie - New Crystal Structures 215, 11, 2000; COD 8101224). The relaxed volume is 0.1% larger. In the measured cell, the relaxed fractional coordinates put every atom within 0.04 Å of its measured place.", "The measured optical gap is 4.04 eV, at an unstated temperature, from the onset of diffuse reflectance, on a powder, taken here to be of the form with space group P-3c1 (Miseki et al., Energy & Environmental Science, 2009).", "The measured heat capacity is 19.91 J/(K·mol of atoms), at 298 K, by differential scanning calorimetry (Samui et al., International Journal of Thermodynamics, 2023).", "The measured standard entropy is 21.85 J/(K·mol of atoms), at 298 K (quoted by Samui et al., International Journal of Thermodynamics, 2023).", "The measured static permittivity is 45.2, corrected for porosity from 40.0 at 93% density, at room temperature, by microwave dielectric resonance, on a polycrystal (Jawahar, thesis, 2002).", "Measured on Sr5Nb4O15 (phase not stated): density 5.49 g/cm³ (from XRD lattice parameters).", "Measured: volume 13.30 Å³/atom (293 K, diffraction)."], "structure": {"cell": {"a": 5.671, "c": 22.955}, "sites": [["Sr", "2a", 0, 0, 0.25], ["Sr", "4d", "1/3", "2/3", 0.0297], ["Sr", "4d", "1/3", "2/3", 0.3584], ["Nb", "4c", 0, 0, 0.0906], ["Nb", "4d", "1/3", "2/3", 0.1972], ["O", "6f", 0.4571, 0, 0.25], ["O", "12g", 0.1025, 0.3322, 0.4444], ["O", "12g", 0.12, 0.3321, 0.6539]], "relaxed_in": "r²SCAN", "before_relaxation": {"source": "a measured one from the Crystallography Open Database", "space_group": "P-3c1", "cell": {"a": 5.666, "c": 22.968}, "sites": [["Sr", "2a", 0, 0, 0.25], ["Sr", "4d", "1/3", "2/3", 0.0311], ["Sr", "4d", "1/3", "2/3", 0.3578], ["Nb", "4c", 0, 0, 0.0908], ["Nb", "4d", "1/3", "2/3", 0.1972], ["O", "6f", 0.4639, 0, 0.25], ["O", "12g", 0.1096, 0.3327, 0.4443], ["O", "12g", 0.1252, 0.3339, 0.6535]]}}, "notes_on_the_results": {"notes": ["Through its 12 O, Sr1 shares faces with 6 Sr and 8 Nb, and corners with 12 Sr. Through its 12 O, Sr2 shares faces with 7 Sr and 4 Nb, and corners with 9 Sr and 3 Nb. Through its 12 O, Sr3 shares faces with 7 Sr and 7 Nb, and corners with 9 Sr. Through its 6 O, Nb1 shares faces with 7 Sr, and corners with 3 Sr and 3 Nb (Nb–O–Nb 162°). Through its 6 O, Nb2 shares faces with 8 Sr, and corners with 6 Nb (Nb–O–Nb 162 to 166°).", "Another structure of this formula, one built by analogy with a form of Ba₅Nb₄O₁₅, in space group P-3m1, lies 15 meV per atom above the crystal.", "The relaxed crystal is itself among the listed phases, one from the Materials Project, and the Materials Project or the COD lists a sample in its space group.", "No moments survive from a start with parallel spins.", "The band gap is indirect, from M to Γ. The least direct gap lies at Γ."]}, "run_times": {"relaxation_and_ground_state": ["The learned potential PET-MAD, first guess at the structure, which DFT may not use (48 atoms): 15 s on 4 vCPUs (AMD EPYC).", "r²SCAN single point, 2 runs (48 atoms): 29 s (16 k-points, spin-polarised) and 2.7 min (98 k-points) on 4 vCPUs.", "r²SCAN relaxation (48 atoms, 16 k-points, 6 steps): 27 s on 4 vCPUs (Intel Xeon 6975P-C).", "r²SCAN single point with band energies, 3 runs (48 atoms, 16 k-points): from 10 s (bands at 6 k-points) to 19 s (bands at 34 k-points) on 16 vCPUs (AMD EPYC), summing to 41 s.", "Together these used 26 vCPU-minutes."]}}